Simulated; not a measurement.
{"formula": "La5Ir2Ag2", "space_group": "Cmce", "property": "electric field gradients and quadrupole couplings", "method": {"name": "r²SCAN", "program": "dft", "known_error": "These runs use's own PAW data, which differ from the ground state's."}, "notes": ["The gradients are for atoms at rest. Vzz is the tensor's principal value of largest size. A coupling is the size of eQVzz/h, for the isotope's tabulated quadrupole moment Q (Stone, IAEA, INDC(NDS)-0833, 2021). A site's number counts its element's sites in the structure's order.", "Spin–orbit coupling is left out, which can move the gradients at and beside Ir. In our tests it moved some heavy elements' by next to nothing, and Bi's in Bi₂Se₃ by over half."], "caution": "Some of these results are doubtful; see the notes after them.", "structure": {"cell": {"a": 15.867, "b": 7.879, "c": 8.047}, "sites": [["La", "4a", 0, 0, 0], ["La", "16g", 0.1228, 0.1681, 0.3304], ["Ir", "8f", 0, 0.1367, 0.6336], ["Ag", "8d", 0.2118, 0, 0]], "relaxed_in": "r²SCAN", "starting_structure": "a calculated one from the Alexandria database"}, "values": {"sites": {"La1": {"Vzz_1e21_V_per_m2": 6.11, "asymmetry": 0.13, "isotope": "139La", "quadrupole_coupling_size_MHz": 30.4, "highest_NQR_line_MHz": 6.51}, "La2": {"Vzz_1e21_V_per_m2": -4.42, "asymmetry": 0.46, "isotope": "139La", "quadrupole_coupling_size_MHz": 22.0, "highest_NQR_line_MHz": 4.61}, "Ir": {"Vzz_1e21_V_per_m2": -10.3, "asymmetry": 0.2, "Vzz_axis": "at 46° to its shortest bond (to La)", "isotope": "191Ir", "quadrupole_coupling_size_MHz": 203, "highest_NQR_line_MHz": 102}, "Ag": {"Vzz_1e21_V_per_m2": 3.7, "asymmetry": 0.13}}}, "ground_state": {"method": "r²SCAN", "program": "dft", "energy_above_hull_meV_per_atom": 45, "magnetic_order": "none"}, "notes_on_the_results": {"notes": ["By Löwdin's projections in the DFT code, Ir's d orbitals hold 8.08 electrons, and dxy + dx²−y² − (dxz + dyz)/2 − dz² is +0.03, with z along the axis of Vzz. These counts move charge from anions to cations, so they compare only between sites with like neighbours, and to about 0.03 electron. A positive imbalance makes Vzz more positive, but uneven p orbitals, which aren't counted, often outweigh it.", "The gradient at Ir is less sure than the known error says.", "At La1, La2 and Ag, a coarser mesh of k-points may change the gradient by up to a quarter, or by 0.04 × 10²¹ V/m² where it is small."]}, "run_times": {"this_property": ["r²SCAN single point with electric field gradients (18 atoms, 384 k-points): 2.0 min on 4 vCPUs (Intel Xeon).", "r²SCAN single point with electric field gradients on a coarser k-mesh as a check (18 atoms, 200 k-points): 44 s on 4 vCPUs (AMD EPYC).", "r²SCAN single point (18 atoms, 200 k-points): 30 s on 16 vCPUs (AMD EPYC).", "Together these used 19 vCPU-minutes."]}}